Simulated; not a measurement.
{"material": "amorphous SiO₂/largely crystalline HfO₂ with an oxide layer of 75% Lu and 25% Al", "family": "dipole layers between amorphous silica and largely crystalline hafnia", "design": {"dopant": "Al", "codopant": "Lu", "share": 75}, "added_cations_1e14_per_cm2": {"Al": 1.81, "Lu": 5.44}, "method": "Learned potentials made this structure. NEP89 quenched the two films, and PET-MAD relaxed them, and then, with every mass set to 25 u, melted the middle of the stack at 5000 K, held it at 3200 K for 4.5 ps, cooled it to 1400 K in 9 ps and then to 100 K, and relaxed it. r²SCAN at 500 eV (PAW, Γ point, dipole correction) then relaxed it for up to 12 steps, towards 0.12 eV/Å. Atoms tagged 0 stayed where the potentials put them, and those tagged 2 moved as one body. The undoped stacks' and crystalline oxides' values were calculated beforehand in the DFT code, with the same PAW files. A threshold shift is the vacuum step of a blank, which is the same stack with a layer of HfO₂, less this stack's.", "check_against_measurements": "This method missed its check: for six elements, differences between mean shifts were 0.32 V off, where 0.25 was allowed and predicting no change gives 0.44. That supports a large change's direction, and not its size. The other quantities are unchecked. Measured with Al alone, in other stacks: +40 mV for each 10¹⁴/cm² (Suarez-Segovia et al., IEEE Electron Device Letters), and +0.12 V for 0.56 nm of its oxide (Zheng et al., IEEE Transactions on Electron Devices, 2022). No measured shift was compared for Lu.", "limits": "There is no silicon channel, gate metal or fixed charge, and the layer was put at the interface by hand. The potentials have no explicit long-range electrostatics. PET-MAD's energies favour large dipoles more than r²SCAN's do, so it probably exaggerates differences between layers. The slab's free faces can set its gap. The melt's height is fixed by an assumed volume for each oxide, which the added thickness mostly repeats.", "note": "This is one small glass. Its step scatters from glass to glass by 0.6 to 1.2 V, depending on the layer, so only the mean of many is a prediction. A state's shares are as the DFT code divides it among the atoms, and another division would give other shares.", "zero_of_the_shifts": "The blank only adds HfO₂ to HfO₂, which should shift nothing, yet its vacuum step lies 0.26 ± 0.05 V from that of the stack with no layer, for an unknown cause. So the zero of these shifts is unsure by about that much, and those from the blank were mostly more negative than the measured ones. This layer's mean shift is negative from the blank and positive from the stack with no layer, so the calculation doesn't show which way it moves a threshold.", "threshold_shift_of_all_cells_V": {"mean": -0.116, "standard_error": 0.075, "cells": 128, "mean_from_the_stack_with_no_layer": 0.149}, "r2SCAN": {"vacuum_step_hafnia_less_silica_eV": -0.908, "slab_gap_eV": 4.179, "highest_filled_state_shares": {"O": 0.96, "Si": 0.0, "Hf": 0.04, "Lu": 0.0, "Al": 0.0}, "lowest_empty_state_shares": {"O": 0.43, "Si": 0.01, "Hf": 0.5, "Lu": 0.06, "Al": 0.0}, "threshold_shift_V": -0.769, "largest_force_left_eV_per_angstrom": 0.295, "dopants": {"Al": {"effective_coordination_number": 4.31, "oxygen_bond_angstrom": 1.814, "share_of_its_oxygens_on_Si": 0.22, "share_of_its_oxygens_on_Hf": 0.78}, "Lu": {"effective_coordination_number": 5.39, "oxygen_bond_angstrom": 2.217, "share_of_its_oxygens_on_Si": 0.36, "share_of_its_oxygens_on_Hf": 0.79}}, "Si_O_Si_bridges": 42, "oxygens_on_one_Si": 12, "O_O_bonds": 0}, "structure_from_the_learned_potentials": {"cell_angstrom": [10.5, 10.5, 29.0], "elements": "O O O O Si O O Si Si Si O O Si O O O O Si Si O O O O O Si Si O Si O O O O O Si Si Si O Si Si Si Si O O O O O O Si O O O O O O O O O O Si Si Si O O Si O O Si O O O Si O O O Hf O O Hf O O O Hf O O Hf O Hf Hf O O O O Hf Hf Hf O O O Hf Hf O O O O O O O Hf Hf Hf Hf O O Hf Hf O O O O Hf O O Hf Hf O Hf O Hf O O O Hf O O O O O O Hf O O O O O O Lu O O O Lu O Al Lu O Lu O O O O Lu O Al Lu O", "tags": "01001011111001110110111010011010100000000111001001101010000100000110111021211212122221222112111221122222221111111222111112112112121212122222121111111111111111111111", "positions_angstrom": [[6.782, 2.084, 7.568], [0.858, 5.362, 10.712], [2.41, 1.189, 8.366], [6.141, 0.869, 5.329], [2.126, 9.228, 15.812], [6.708, 7.78, 6.597], [5.176, 8.37, 11.244], [10.251, 2.149, 10.948], [10.073, 4.926, 9.803], [6.638, 8.833, 11.781], [3.054, 3.176, 12.733], [4.824, 8.987, 5.45], [7.979, 6.825, 7.015], [7.793, 2.348, 11.755], [4.68, 6.103, 10.034], [9.8, 3.389, 10.03], [10.348, 5.186, 8.25], [2.294, 0.612, 9.851], [8.879, 7.436, 9.935], [9.706, 1.882, 7.971], [1.18, 1.505, 10.599], [8.549, 7.111, 15.449], [8.791, 5.835, 10.295], [5.014, 4.557, 7.766], [6.518, 1.454, 11.434], [10.426, 5.354, 6.635], [1.465, 5.712, 6.183], [3.432, 3.549, 14.303], [2.07, 9.527, 9.476], [2.702, 5.34, 8.461], [10.403, 2.818, 12.435], [10.083, 3.88, 6.079], [9.214, 0.584, 13.723], [9.359, 0.531, 8.805], [7.016, 2.098, 5.956], [4.957, 0.007, 6.057], [5.346, 5.989, 5.507], [6.513, 0.741, 8.426], [1.21, 9.049, 8.089], [5.143, 7.518, 6.117], [9.977, 2.309, 6.424], [7.788, 8.329, 10.738], [10.422, 7.797, 10.46], [0.564, 6.698, 12.871], [9.336, 6.486, 6.14], [7.905, 10.429, 8.444], [3.518, 1.075, 10.82], [2.366, 6.455, 7.334], [0.948, 1.643, 6.09], [6.645, 10.458, 12.126], [6.131, 1.181, 9.901], [7.331, 5.355, 7.204], [2.615, 7.292, 11.245], [8.602, 1.874, 5.616], [3.901, 3.63, 10.13], [1.222, 7.476, 7.879], [6.362, 3.542, 5.555], [3.753, 7.246, 6.98], [2.174, 0.802, 6.77], [4.244, 7.005, 11.349], [5.979, 4.816, 6.485], [10.334, 9.829, 8.364], [5.356, 10.391, 7.654], [4.13, 4.898, 9.082], [1.809, 9.721, 6.741], [3.139, 8.509, 14.807], [3.869, 2.582, 11.39], [3.577, 0.885, 5.949], [9.343, 0.885, 10.382], [4.658, 6.343, 12.772], [1.026, 6.887, 11.341], [8.545, 7.534, 8.335], [7.522, 5.339, 21.845], [0.191, 1.133, 17.854], [2.27, 6.458, 22.142], [5.283, 8.027, 18.045], [0.866, 8.282, 16.136], [9.272, 1.206, 22.143], [5.632, 1.306, 20.079], [7.519, 7.865, 21.653], [7.247, 2.667, 17.206], [4.02, 3.874, 23.241], [4.012, 2.618, 21.658], [5.77, 7.83, 23.604], [2.269, 1.209, 22.143], [3.331, 6.389, 16.993], [5.772, 6.456, 22.136], [4.019, 9.123, 23.239], [2.272, 5.024, 23.671], [8.941, 8.062, 17.759], [2.438, 4.837, 14.73], [0.517, 7.864, 21.655], [9.223, 10.094, 18.116], [5.617, 2.443, 15.94], [4.241, 2.799, 19.542], [5.773, 5.022, 23.665], [0.518, 2.615, 21.66], [9.004, 3.56, 19.105], [5.311, 10.001, 17.383], [5.771, 1.207, 22.141], [9.271, 2.579, 23.613], [2.268, 7.831, 23.611], [5.77, 10.271, 23.668], [2.271, 10.273, 23.669], [4.02, 0.092, 21.849], [7.52, 2.614, 21.657], [7.025, 2.007, 14.569], [0.368, 7.477, 19.55], [7.078, 7.317, 16.952], [7.572, 5.177, 19.593], [4.051, 6.528, 18.942], [0.065, 5.4, 15.761], [5.357, 0.518, 15.638], [0.52, 9.12, 23.24], [7.521, 9.119, 23.238], [9.271, 10.269, 23.67], [7.783, 5.49, 17.655], [2.304, 1.89, 19.644], [4.502, 1.749, 17.765], [7.34, 1.98, 19.232], [7.043, 8.31, 13.258], [7.521, 0.09, 21.851], [1.768, 5.136, 16.917], [8.632, 2.564, 13.542], [9.269, 7.828, 23.607], [0.296, 2.394, 19.406], [6.189, 3.683, 19.489], [7.522, 3.873, 23.238], [9.172, 1.134, 19.913], [9.269, 5.022, 23.667], [0.965, 3.527, 17.774], [0.521, 3.871, 23.244], [2.308, 6.836, 19.919], [5.769, 2.582, 23.609], [4.96, 3.972, 14.653], [0.521, 0.088, 21.85], [0.522, 5.337, 21.851], [2.269, 2.582, 23.615], [9.272, 6.456, 22.138], [4.012, 7.867, 21.655], [3.598, 4.543, 18.752], [4.019, 5.341, 21.85], [9.219, 6.379, 20.069], [0.529, 6.364, 17.879], [1.385, 0.196, 15.414], [7.334, 6.302, 13.946], [7.167, 0.11, 18.325], [6.627, 9.079, 16.188], [5.851, 6.246, 19.926], [7.34, 10.27, 14.581], [3.19, 2.469, 15.489], [10.205, 0.763, 15.184], [2.307, 1.37, 17.119], [8.657, 4.609, 13.832], [9.15, 3.84, 16.859], [9.984, 2.565, 15.289], [5.306, 2.313, 12.067], [9.031, 10.397, 16.16], [0.261, 9.322, 19.158], [0.331, 4.812, 13.668], [3.099, 9.841, 17.08], [10.052, 7.178, 16.455], [3.992, 6.63, 14.797], [5.984, 6.416, 15.518]]}, "structure_after_r2SCAN": {"cell_angstrom": [10.5, 10.5, 29.0], "elements": "O O O O Si O O Si Si Si O O Si O O O O Si Si O O O O O Si Si O Si O O O O O Si Si Si O Si Si Si Si O O O O O O Si O O O O O O O O O O Si Si Si O O Si O O Si O O O Si O O O Hf O O Hf O O O Hf O O Hf O Hf Hf O O O O Hf Hf Hf O O O Hf Hf O O O O O O O Hf Hf Hf Hf O O Hf Hf O O O O Hf O O Hf Hf O Hf O Hf O O O Hf O O O O O O Hf O O O O O O Lu O O O Lu O Al Lu O Lu O O O O Lu O Al Lu O", "tags": "01001011111001110110111010011010100000000111001001101010000100000110111021211212122221222112111221122222221111111222111112112112121212122222121111111111111111111111", "positions_angstrom": [[6.782, 2.084, 7.568], [0.788, 5.338, 10.769], [2.41, 1.189, 8.366], [6.141, 0.869, 5.329], [1.88, 8.913, 15.614], [6.708, 7.78, 6.597], [5.094, 8.345, 11.153], [10.257, 2.109, 10.937], [10.04, 4.907, 9.796], [6.562, 8.776, 11.69], [2.866, 2.928, 12.659], [4.824, 8.987, 5.45], [7.979, 6.825, 7.015], [7.729, 2.242, 11.668], [4.711, 6.097, 9.988], [9.781, 3.373, 10.051], [10.348, 5.186, 8.25], [2.292, 0.582, 9.836], [8.865, 7.433, 9.921], [9.706, 1.882, 7.971], [1.206, 1.525, 10.567], [8.326, 6.741, 15.241], [8.76, 5.829, 10.282], [5.014, 4.557, 7.766], [6.422, 1.398, 11.414], [10.426, 5.354, 6.635], [1.465, 5.712, 6.183], [3.01, 3.343, 14.244], [2.07, 9.501, 9.469], [2.702, 5.34, 8.461], [10.348, 2.694, 12.448], [10.083, 3.88, 6.079], [9.024, 0.339, 13.554], [9.359, 0.531, 8.805], [7.016, 2.098, 5.956], [4.957, 0.007, 6.057], [5.346, 5.989, 5.507], [6.513, 0.741, 8.426], [1.21, 9.049, 8.089], [5.143, 7.518, 6.117], [9.977, 2.309, 6.424], [7.746, 8.329, 10.668], [10.413, 7.787, 10.4], [0.464, 6.771, 12.829], [9.336, 6.486, 6.14], [7.905, 10.429, 8.444], [3.534, 1.003, 10.777], [2.366, 6.455, 7.334], [0.948, 1.643, 6.09], [6.511, 10.38, 12.076], [6.053, 1.146, 9.876], [7.331, 5.355, 7.204], [2.593, 7.22, 11.211], [8.602, 1.874, 5.616], [3.851, 3.628, 10.13], [1.222, 7.476, 7.879], [6.362, 3.542, 5.555], [3.753, 7.246, 6.98], [2.174, 0.802, 6.77], [4.221, 6.961, 11.297], [5.979, 4.816, 6.485], [10.334, 9.829, 8.364], [5.356, 10.391, 7.654], [4.13, 4.898, 9.082], [1.809, 9.721, 6.741], [2.939, 8.281, 14.599], [3.802, 2.52, 11.35], [3.577, 0.885, 5.949], [9.38, 0.839, 10.381], [4.693, 6.242, 12.672], [0.987, 6.901, 11.327], [8.545, 7.534, 8.335], [7.147, 4.7, 21.591], [-0.106, 0.701, 17.657], [1.895, 5.82, 21.888], [5.013, 7.59, 17.84], [0.634, 7.944, 15.914], [8.897, 0.568, 21.889], [5.239, 0.741, 19.79], [7.145, 7.227, 21.399], [7.07, 2.216, 17.123], [3.645, 3.236, 22.988], [3.637, 1.979, 21.404], [5.395, 7.192, 23.35], [1.895, 0.571, 21.889], [3.023, 6.003, 16.772], [5.397, 5.818, 21.882], [3.644, 8.485, 22.986], [1.898, 4.386, 23.417], [8.709, 7.605, 17.563], [2.248, 4.817, 14.366], [0.142, 7.226, 21.401], [8.987, 9.646, 17.933], [5.521, 2.099, 15.852], [3.911, 2.357, 19.314], [5.398, 4.384, 23.411], [0.143, 1.977, 21.406], [8.633, 3.089, 19.039], [5.047, 9.555, 17.19], [5.396, 0.568, 21.887], [8.896, 1.941, 23.359], [1.893, 7.193, 23.357], [5.395, 9.632, 23.414], [1.896, 9.634, 23.415], [3.645, -0.546, 21.595], [7.145, 1.976, 21.403], [6.853, 1.8, 14.426], [0.001, 6.955, 19.282], [6.855, 6.91, 16.72], [7.202, 4.677, 19.354], [3.696, 6.088, 18.725], [-0.144, 4.989, 15.512], [5.172, 0.22, 15.477], [0.145, 8.482, 22.986], [7.146, 8.481, 22.984], [8.896, 9.631, 23.416], [7.433, 5.043, 17.437], [1.972, 1.452, 19.347], [4.164, 1.467, 17.478], [7.018, 1.464, 19.094], [6.939, 8.154, 13.129], [7.146, -0.548, 21.597], [1.562, 4.613, 16.664], [8.52, 2.353, 13.49], [8.895, 7.19, 23.354], [-0.048, 1.944, 19.229], [5.826, 3.164, 19.322], [7.147, 3.234, 22.984], [8.854, 0.59, 19.696], [8.895, 4.384, 23.413], [0.521, 3.213, 17.724], [0.146, 3.233, 22.99], [1.93, 6.267, 19.695], [5.394, 1.944, 23.355], [4.538, 3.486, 14.738], [0.146, -0.55, 21.596], [0.148, 4.698, 21.597], [1.894, 1.943, 23.361], [8.898, 5.817, 21.884], [3.637, 7.228, 21.401], [3.242, 4.097, 18.46], [3.645, 4.702, 21.596], [8.863, 5.829, 19.818], [0.287, 5.929, 17.598], [1.151, -0.117, 15.231], [7.069, 6.049, 13.656], [6.9, -0.376, 18.106], [6.284, 8.651, 15.932], [5.457, 5.708, 19.7], [7.139, 10.0, 14.459], [2.216, 2.629, 15.499], [9.952, 0.407, 15.052], [1.986, 1.03, 16.973], [8.474, 4.424, 13.558], [8.964, 3.497, 16.788], [9.653, 2.174, 15.274], [5.245, 2.313, 12.034], [8.79, 9.946, 15.957], [-0.013, 8.836, 18.984], [0.125, 4.789, 13.38], [2.841, 9.495, 16.896], [9.859, 6.777, 16.211], [3.771, 6.403, 14.681], [5.782, 5.999, 15.29]]}, "run_times": ["melt and quench of 2 cells with the learned potential PET-MAD, 64 runs (164 atoms): 2,341 to 5,345 s each on 4 vCPUs (AMD EPYC, Intel Xeon).", "r²SCAN relaxation, 128 runs (164 atoms): 129 to 1,800 s each on 16 vCPUs (AMD EPYC, Intel Xeon).", "HSE06 single point, 4 runs (164 atoms): 453 to 1,175 s each on 16 vCPUs (AMD EPYC, Intel Xeon)."]}